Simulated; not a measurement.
{"formula": "Y2CoIr3Si4", "space_group": "P-4m2", "property": "relaxed structure and formation energy", "method": {"name": "r²SCAN", "program": "dft", "known_error": "On alloys and other crystals with few anions or none in our tests, it missed measured formation enthalpies by 0.05 eV per atom and volumes by 1.5% on average. Its competing phases and elements may have used any of our builds. Put on one zero, their energies agreed within 0.13 meV per atom in nine of ten, but about one magnetic run in fifty ended in another state."}, "notes": ["A learned potential took the relaxation's first steps, and DFT finished it. No distortion of lower symmetry was looked for, except any that an order of spins or orbitals brings, so the crystal may be unstable against one.", "The values with spin–orbit coupling rest on a further run, with no atom moved. All the others leave it out.", "The hull is built from a list of measured and predicted phases of these elements, in the same method. Most of those were relaxed by a learned potential and then loosely by DFT, which in a few left the potential's cell as it was.", "In our tests the cohesive energies of 22 transition metals missed by 0.4 eV per atom on average, and a compound carries its elements' errors in proportion.", "The states at the Fermi level are averaged over about 0.1 eV.", "A label such as Ir1 counts that element's sites, in the structure's order.", "The formation energy is relative to hcp Y (ferromagnetic in r²SCAN, unlike the real metal; the moments lower that metal by about 40 meV per Y atom), ferromagnetic fcc Co (lower in r²SCAN than its usual form), fcc Ir and diamond Si.", "Our list of phases has no other structure of this formula, so none was compared.", "r²SCAN puts the magnetic metals Cr, Fe and Co too low in energy beside many of their compounds, so one that has been made can seem unstable, most of all where that element is among its competing phases. In our tests, the formation energies of CoSb, Co₂P, Zr₂Co, HfCo₂, FeGe, FeSi and Cr₃Si lay about 0.1 to 0.2 eV per atom above measured ones, but those of Pt's alloys with Cr or Fe (CrPt₃, FePt, FePt₃ and Fe₃Pt) lay about as far below."], "values": {"formation_energy_eV_per_atom": -1.014, "energy_above_hull_meV_per_atom": 59, "cohesive_energy_eV_per_atom": 6.31, "band_gap_eV": 0.0, "states_at_fermi_level_per_eV_per_atom": 0.51, "unenhanced_sommerfeld_coefficient_mJ_per_K2_per_mol_of_atoms": 1.21, "density_g_per_cm3": 9.51, "volume_Å3_per_atom": 16.17, "magnetic_order": "none", "formation_energy_with_spin_orbit_eV_per_atom": -1.01, "band_gap_with_spin_orbit_eV": 0.0, "states_at_fermi_level_with_spin_orbit_per_eV_per_atom": 0.51, "dimensions_of_bonding": 3, "is_polar": false, "nearest_neighbours_Å": {"Co–Si": 2.38, "Ir–Si": 2.38, "Y–Ir": 3.1}, "neighbours": {"Y": "6 Ir (4 at 3.10 and 2 at 3.18 Å), 8 Si (4 at 3.11 and 4 at 3.20 Å) and 2 Co at 3.18 Å [1 more Si at 3.70 Å]", "Co": "4 Si at 2.38 Å, 4 Ir at 2.86 Å and 4 Y at 3.18 Å", "Ir1": "4 Si at 2.38 Å, 4 Co at 2.86 Å and 4 Y at 3.18 Å", "Ir2": "5 Si (1 at 2.39 and 4 at 2.41 Å) and 4 Y at 3.10 Å", "Si1 and Si2": "4 Ir at 2.41 Å, 4 Si at 2.86 Å and 4 Y at 3.20 Å", "Si3": "2 Co at 2.38 Å, 3 Ir (2 at 2.38 and 1 at 2.39 Å) and 4 Y at 3.11 Å [1 more Y at 3.70 Å]"}, "shortest_distances_of_other_pairs_Å": {"Ir–Ir": 3.86}, "lowest_mixture_of_other_formulas": [{"formula": "YIr2Si2", "space_group": "I4/mmm", "share_of_atoms": 0.5, "formation_energy_eV_per_atom": -1.175, "structure_is_from": "the Materials Project"}, {"formula": "YCoIrSi2", "space_group": "I-4m2", "share_of_atoms": 0.5, "formation_energy_eV_per_atom": -0.969, "structure_is_from": "Alexandria"}], "energy_above_that_mixture_meV_per_atom": 59}, "structure": {"cell": {"a": 4.051, "c": 9.853}, "sites": [["Y", "2g", 0, 0.5, 0.249], ["Co", "1a", 0, 0, 0], ["Ir", "1b", 0.5, 0.5, 0], ["Ir", "2g", 0, 0.5, 0.6316], ["Si", "1c", 0.5, 0.5, 0.5], ["Si", "1d", 0, 0, 0.5], ["Si", "2g", 0, 0.5, 0.8739]], "relaxed_in": "r²SCAN", "before_relaxation": {"source": "a calculated one from the Alexandria database", "space_group": "P-4m2", "cell": {"a": 4.083, "c": 9.882}, "sites": [["Y", "2g", 0, 0.5, 0.2498], ["Co", "1a", 0, 0, 0], ["Ir", "1b", 0.5, 0.5, 0], ["Ir", "2g", 0, 0.5, 0.6309], ["Si", "1c", 0.5, 0.5, 0.5], ["Si", "1d", 0, 0, 0.5], ["Si", "2g", 0, 0.5, 0.8735]]}}, "notes_on_the_results": {"notes": ["No lower state came from starting with parallel or opposed spins."]}, "run_times": {"relaxation_and_ground_state": ["The learned potential PET-OMat, first guess at the structure, which DFT may not use (10 atoms): 12 s on 4 vCPUs (AMD EPYC).", "r²SCAN single point, 10 runs: from 7 s (10 atoms, 200 k-points, light settings) to 61 s (20 atoms, 98 k-points, spin-polarised, light settings) on 4 vCPUs (AMD EPYC), summing to 3.9 min.", "r²SCAN single point (20 atoms, 128 k-points, spin-polarised, light settings): 36 s on 16 vCPUs (AMD EPYC).", "r²SCAN relaxation, 2 runs (10 atoms): 11 s (256 k-points, 5 steps) and 17 s (576 k-points, 4 steps) on 16 vCPUs (AMD EPYC).", "r²SCAN single point with band energies (10 atoms, 294 k-points, bands at 148 k-points): 12 s on 16 vCPUs (AMD EPYC).", "r²SCAN single point with density of states (10 atoms, 147 k-points, 1,176-point k-mesh for the density of states): 20 s on 4 vCPUs (AMD EPYC).", "r²SCAN+SOC single point with density of states (10 atoms, 147 k-points, 1,176-point k-mesh for the density of states): 29 s on 16 vCPUs (AMD EPYC).", "Together these used 46 vCPU-minutes."]}}